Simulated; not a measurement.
{"formula": "TaNbCrMn", "space_group": "F-43m", "property": "relaxed structure and formation energy", "method": {"name": "r²SCAN", "program": "dft", "known_error": "On magnetic metals in our tests, it missed measured formation enthalpies by 0.08 eV per atom and volumes by 2% on average. Its competing phases and elements may have used any of our builds. Put on one zero, their energies agreed within 0.13 meV per atom in nine of ten, but about one magnetic run in fifty ended in another state."}, "notes": ["A learned potential took the relaxation's first steps, and DFT finished it. No distortion of lower symmetry was looked for, except any that an order of spins or orbitals brings, so the crystal may be unstable against one.", "The values with spin–orbit coupling rest on a further run, with no atom moved and the spins started along c. All the others leave it out.", "The hull is built from a list of measured and predicted phases of these elements, in the same method. Most of those were relaxed by a learned potential and then loosely by DFT, which in a few left the potential's cell as it was.", "In our tests the cohesive energies of 22 transition metals missed by 0.4 eV per atom on average, and a compound carries its elements' errors in proportion.", "The states at the Fermi level are averaged over about 0.1 eV.", "Our list of phases has no other structure of this formula, so none was compared.", "r²SCAN puts the magnetic metals Cr, Fe and Co too low in energy beside many of their compounds, so one that has been made can seem unstable, most of all where that element is among its competing phases. In our tests, the formation energies of CoSb, Co₂P, Zr₂Co, HfCo₂, FeGe, FeSi and Cr₃Si lay about 0.1 to 0.2 eV per atom above measured ones, but those of Pt's alloys with Cr or Fe (CrPt₃, FePt, FePt₃ and Fe₃Pt) lay about as far below.", "r²SCAN can give a metal moments that are too large, or that the real one lacks, and can choose the wrong order."], "values": {"formation_energy_eV_per_atom": 0.039, "energy_above_hull_meV_per_atom": 104, "cohesive_energy_eV_per_atom": 5.24, "band_gap_eV": 0.0, "states_at_fermi_level_per_eV_per_atom": 0.52, "unenhanced_sommerfeld_coefficient_mJ_per_K2_per_mol_of_atoms": 1.21, "density_g_per_cm3": 10.92, "volume_Å3_per_atom": 14.47, "magnetic_order": "ferromagnetic", "kind_of_order_is_decided_in_this_method": true, "net_moment_μB_per_formula_unit": 0.7, "formation_energy_with_spin_orbit_eV_per_atom": 0.033, "band_gap_with_spin_orbit_eV": 0.0, "states_at_fermi_level_with_spin_orbit_per_eV_per_atom": 0.53, "dimensions_of_bonding": 3, "is_polar": false, "nearest_neighbours_Å": {"Nb–Cr": 2.66, "Ta–Cr": 2.66, "Ta–Mn": 2.66}, "neighbours": {"Ta": "4 Cr at 2.66 Å, 4 Mn at 2.66 Å and 6 Nb at 3.07 Å", "Nb": "4 Cr at 2.66 Å, 4 Mn at 2.66 Å and 6 Ta at 3.07 Å", "Cr": "4 Nb at 2.66 Å, 4 Ta at 2.66 Å and 6 Mn at 3.07 Å", "Mn": "4 Ta at 2.66 Å, 4 Nb at 2.66 Å and 6 Cr at 3.07 Å"}, "lowest_mixture_of_other_formulas": [{"formula": "TaMn", "space_group": "Pm-3m", "share_of_atoms": 0.5, "formation_energy_eV_per_atom": -0.131, "structure_is_by_analogy": true}, {"formula": "Cr", "share_of_atoms": 0.25}, {"formula": "Nb", "share_of_atoms": 0.25}], "energy_above_that_mixture_meV_per_atom": 104}, "structure": {"cell": {"a": 6.14}, "sites": [["Ta", "4a", 0, 0, 0], ["Nb", "4b", 0.5, 0.5, 0.5], ["Cr", "4c", 0.25, 0.25, 0.25], ["Mn", "4d", 0.75, 0.75, 0.75]], "relaxed_in": "r²SCAN", "before_relaxation": {"source": "a calculated one from the Alexandria database", "space_group": "F-43m", "cell": {"a": 6.164}, "sites": [["Ta", "4a", 0, 0, 0], ["Nb", "4b", 0.5, 0.5, 0.5], ["Cr", "4c", 0.25, 0.25, 0.25], ["Mn", "4d", 0.75, 0.75, 0.75]]}}, "notes_on_the_results": {"notes": ["The formation energy is relative to bcc Ta, bcc Nb, antiferromagnetic bcc Cr and antiferromagnetic δ-Mn (lower in r²SCAN than its usual form)."]}, "run_times": {"relaxation_and_ground_state": ["The learned potential PET-OMat, first guess at the structure, which DFT may not use (4 atoms): 8 s on 4 vCPUs (Intel Xeon).", "r²SCAN single point, 15 runs: from 6 s (4 atoms, 8×8×8 k-mesh, light settings) to 72 s (16 atoms, 128 k-points, spin-polarised, light settings) on 4 vCPUs (Intel Xeon), summing to 5.2 min.", "r²SCAN relaxation, 5 runs (4 atoms): from 9 s (9×9×9 k-mesh, 4 steps) to 22 s (9×9×9 k-mesh, spin-polarised, 5 steps) on 4 vCPUs (Intel Xeon), summing to 83 s.", "r²SCAN relaxation, 3 runs (spin-polarised): from 6 s to 14 s (both of those: 4 atoms, 15×15×15 k-mesh, 4 steps) on 16 vCPUs, summing to 34 s.", "r²SCAN single point, 3 runs (spin-polarised, light settings): from 38 s (4 atoms, 8×8×8 k-mesh) to 99 s (8 atoms, 256 k-points) on 4 vCPUs (Intel Xeon), summing to 3.4 min.", "r²SCAN relaxation (8 atoms, 360 k-points, spin-polarised, 5 steps): 5.0 min on 16 vCPUs (Intel Xeon).", "r²SCAN single point with band energies (4 atoms, 15×15×15 k-mesh, bands at 132 k-points, spin-polarised): 34 s on 4 vCPUs (Intel Xeon).", "r²SCAN single point with density of states (4 atoms, 13×13×13 k-mesh, spin-polarised): 22 s on 4 vCPUs (Intel Xeon).", "r²SCAN+SOC single point with density of states (4 atoms, 13×13×13 k-mesh): 34 s on 16 vCPUs (Intel Xeon).", "Together these used 2.4 vCPU-hours."]}}